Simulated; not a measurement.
{"formula": "BaAu2F12", "space_group": "P1", "property": "Mössbauer parameters", "of": {"nucleus": "197Au"}, "method": {"name": "r²SCAN+rVV10", "program": "dft", "known_error": "Those of linear gold(I) were 11 to 38% too small, and those of square-planar gold(III) up to 1.9 mm/s off, most of all where the measured one is near zero."}, "notes": ["Spin–orbit coupling is left out, which can move the gradients at and beside Au. In our tests it moved some heavy elements' by next to nothing, and Bi's in Bi₂Se₃ by over half.", "The remaining notes are on the crystal's structure and ground state.", "In our tests on compounds of Rh, Ir, Pd, Pt or Au with oxygen or a halogen, the gap in r²SCAN+rVV10 was typically 30 to 50% narrower than HSE06's, which may itself be too wide."], "caution": "The crystal's structure or ground state is in some doubt; see the notes after the results.", "values": {"sites": {"Au1": {"isomer_shift_mm_per_s": null, "quadrupole_splitting_mm_per_s": 0.24, "Vzz_1e21_V_per_m2": 2.13, "asymmetry": 0.6, "Vzz_axis": "at 36° to its shortest bond (to F)"}, "Au2": {"isomer_shift_mm_per_s": null, "quadrupole_splitting_mm_per_s": 0.25, "Vzz_1e21_V_per_m2": 2.25, "asymmetry": 0.6, "Vzz_axis": "at 35° to its shortest bond (to F)"}}}, "structure": {"cell": {"a": 4.939, "b": 5.432, "c": 9.7, "alpha": 89.68, "beta": 104.31, "gamma": 116.94}, "sites": [["Ba", "1a", 0, 0, 0], ["Au", "1a", 0.4324, 0.3337, 0.7429], ["Au", "1a", 0.9675, 0.4584, 0.259], ["F", "1a", -0.0115, 0.1108, 0.7142], ["F", "1a", 0.0882, 0.5475, 0.0807], ["F", "1a", 0.189, 0.2432, 0.2854], ["F", "1a", 0.3264, 0.7817, 0.3604], ["F", "1a", 0.3881, 0.6181, 0.6447], ["F", "1a", 0.4148, 0.1568, 0.5731], ["F", "1a", 0.4473, 0.5063, 0.9227], ["F", "1a", 0.4794, 0.0489, 0.8546], ["F", "1a", 0.6059, 0.1259, 0.1446], ["F", "1a", 0.7452, 0.6728, 0.2147], ["F", "1a", 0.8368, 0.3599, 0.4259], ["F", "1a", 0.8805, 0.5633, 0.7887]], "relaxed_in": "r²SCAN+rVV10", "starting_structure": "a guess, made by putting other elements into another crystal's structure, and relaxing or resizing it with learned potentials"}, "ground_state": {"method": "r²SCAN+rVV10", "program": "dft", "energy_above_hull_meV_per_atom": 0, "magnetic_order": "none"}, "notes_on_the_results": {"notes": ["The parameters are for atoms at rest. Velocities are for the γ ray of 77.3 keV. The splitting has the sign of eQVzz, for the ground level's tabulated quadrupole moment Q of +547 mb (Stone, IAEA, INDC(NDS)-0833, 2021). A site's number counts its element's sites in the structure's order.", "At Au1 the isomer shift comes out as +0.69 mm/s.", "At Au2 the isomer shift comes out as +0.68 mm/s.", "By Löwdin's projections in the DFT code, Au1's d orbitals hold 8.25 electrons, and dxy + dx²−y² − (dxz + dyz)/2 − dz² is 0.00, with z along the axis of Vzz; Au2's d orbitals hold 8.25 electrons, and dxy + dx²−y² − (dxz + dyz)/2 − dz² is 0.00, with z along the axis of Vzz. These counts move charge from anions to cations, so they compare only between sites with like neighbours, and to about 0.03 electron. A positive imbalance makes Vzz more positive, but uneven p orbitals, which aren't counted, often outweigh it.", "The isomer shift is against a source in Pt, from the density at the nucleus by a straight line that is fitted to the measured shifts of 12 sites. It misses those by nearly a fifth of their range, so the shift isn't given as a value.", "The remaining notes are on the crystal's structure and ground state.", "Only estimates put some other structures of this formula higher, so one may still be lower. They rest partly on a stored DFT result in the DFT code's r²SCAN, shifted by a fit to the scale of the DFT code's r²SCAN+rVV10, and partly on structures that a learned potential relaxed, and DFT didn't."]}, "run_times": {"this_property": ["r²SCAN+rVV10 single point with electric field gradients (15 atoms, 168 k-points): 46 s on 4 vCPUs (Intel Xeon).", "r²SCAN+rVV10 single point (15 atoms, 168 k-points): 23 s on 16 vCPUs (AMD EPYC).", "Together these used 9.2 vCPU-minutes."]}}